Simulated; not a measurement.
{"formula": "MgRuSn4", "space_group": "I4/mcm", "property": "phonon spectrum", "method": {"name": "harmonic phonons by finite displacements in r²SCAN", "program": "The DFT code for the forces and phonopy 4.13 for the interpolation, with our own scripts for the force constants and sums", "known_error": "In our tests on crystals that r²SCAN makes metals without moments, the entropy at 298 K was typically 2% from the measured one and at worst 13% too low (13 crystals), the highest optical frequency at Γ, without any longitudinal shift, typically 4% and at worst 14% (14), and the zone's boundary wasn't tested."}, "notes": ["The force constants are from frozen waves at 4 distinct wavevectors, on a superlattice that is at least 13 Å across.", "The electrons are smeared by 0.15 eV, which weakens any anomaly that comes from the Fermi surface.", "The sums over the modes are given whether or not the crystal survives to each temperature, and leave out anharmonicity, thermal expansion and the electrons' part.", "The k-points can move a metal's low modes far: in our tests a denser mesh raised one by half in one metal, and made a large imaginary one real in another.", "An instability that the Fermi surface causes between the calculated wavevectors could be missed, as could a weak one to a uniform strain.", "The Debye temperature is that of a Debye spectrum with the same mean frequency, and can lie far from the usual one, which rests on the sound waves.", "The dispersion's lines are in the reciprocal axes of the conventional cell, and run from Γ up to the wave that doubles the primitive cell. A point with * is interpolated, which is least sure for the lowest branches, and can make a real mode imaginary.", "Wavevectors q are in the reciprocal axes of the conventional cell.", "The values leave out spin–orbit coupling."], "structure": {"cell": {"a": 6.779, "c": 11.301}, "sites": [["Mg", "4c", 0, 0, 0], ["Ru", "4a", 0, 0, 0.25], ["Sn", "16l", 0.1546, 0.6546, 0.1398]], "relaxed_in": "r²SCAN", "starting_structure": "a measured one from the Crystallography Open Database"}, "values": {"has_imaginary_modes": false, "highest_frequency_cm-1": 281, "optical_frequencies_at_gamma_cm-1": [78, 78, 84, 84, 85, 98, 98, 110, 113, 114, 114, 120, 122, 122, 133, 133, 137, 138, 152, 153, 156, 156, 160, 165, 166, 168, 168, 225, 225, 235, 235, 263, 281], "frequencies_at_zone_boundary_cm-1": {"q = (0, 0, 1)": [46, 46, 70, 70, 77, 77, 84, 84, 87, 97, 108, 108, 109, 113, 113, 121, 121, 124, 132, 134, 144, 154, 156, 161, 161, 161, 166, 168, 168, 178, 224, 224, 233, 233, 265, 273], "q = (1/2, 0, 1/2)": [60, 60, 67, 67, 76, 76, 90, 90, 96, 96, 108, 108, 114, 114, 117, 117, 123, 123, 138, 138, 145, 145, 155, 155, 156, 156, 171, 171, 180, 180, 229, 229, 230, 230, 270, 270], "q = (1/2, 1/2, 0)": [61, 67, 71, 72, 77, 79, 89, 90, 91, 92, 107, 107, 111, 114, 117, 124, 128, 134, 136, 141, 146, 147, 150, 156, 158, 158, 160, 170, 180, 185, 223, 227, 236, 239, 268, 270]}, "dispersion_cm-1": {"(ζ, 0, 0)": {"ζ = 0": [0, 0, 0, 78, 78, 84, 84, 85, 98, 98, 110, 113, 114, 114, 120, 122, 122, 133, 133, 137, 138, 152, 153, 156, 156, 160, 165, 166, 168, 168, 225, 225, 235, 235, 263, 281], "ζ = 1/2*": [49, 58, 72, 75, 75, 76, 82, 93, 98, 99, 107, 109, 110, 113, 116, 117, 128, 128, 132, 141, 144, 146, 153, 155, 156, 156, 168, 172, 180, 181, 228, 229, 230, 233, 268, 272], "ζ = 1": [46, 46, 70, 70, 77, 77, 84, 84, 87, 97, 108, 108, 109, 113, 113, 121, 121, 124, 132, 134, 144, 154, 156, 161, 161, 161, 166, 168, 168, 178, 224, 224, 233, 233, 265, 273]}, "(ζ, ζ, 0)": {"ζ = 0": [0, 0, 0, 78, 78, 84, 84, 85, 98, 98, 110, 113, 114, 114, 120, 122, 122, 133, 133, 137, 138, 152, 153, 156, 156, 160, 165, 166, 168, 168, 225, 225, 235, 235, 263, 281], "ζ = 1/4*": [38, 48, 71, 75, 77, 80, 83, 89, 92, 95, 110, 110, 113, 114, 115, 120, 129, 130, 132, 145, 147, 149, 150, 153, 155, 159, 161, 169, 178, 179, 226, 229, 230, 237, 266, 276], "ζ = 1/2": [61, 67, 71, 72, 77, 79, 89, 90, 91, 92, 107, 107, 111, 114, 117, 124, 128, 134, 136, 141, 146, 147, 150, 156, 158, 158, 160, 170, 180, 185, 223, 227, 236, 239, 268, 270]}, "(0, 0, ζ)": {"ζ = 0": [0, 0, 0, 78, 78, 84, 84, 85, 98, 98, 110, 113, 114, 114, 120, 122, 122, 133, 133, 137, 138, 152, 153, 156, 156, 160, 165, 166, 168, 168, 225, 225, 235, 235, 263, 281], "ζ = 1/2*": [31, 31, 66, 71, 71, 81, 81, 86, 94, 94, 110, 115, 115, 115, 119, 123, 123, 126, 126, 128, 145, 153, 158, 160, 160, 163, 164, 166, 167, 167, 224, 224, 234, 234, 265, 277], "ζ = 1": [46, 46, 70, 70, 77, 77, 84, 84, 87, 97, 108, 108, 109, 113, 113, 121, 121, 124, 132, 134, 144, 154, 156, 161, 161, 161, 166, 168, 168, 178, 224, 224, 233, 233, 265, 273]}}, "density_of_states": {"bin_width_cm-1": 20, "percent_of_modes": [0, 1, 3, 11, 11, 16, 11, 17, 11, 2, 0, 11, 0, 6, 0]}, "mean_frequency_cm-1": 140, "mean_frequency_by_element_cm-1": {"Mg": 223, "Ru": 149, "Sn": 117}, "debye_temperature_of_the_mean_frequency_K": 268, "widest_gap_cm-1": 38, "branch_groups": [{"branches": 30, "range_cm-1": [0, 185], "kinetic_energy_percent": {"Sn": 77, "Ru": 20}}, {"branches": 4, "range_cm-1": [223, 239], "kinetic_energy_percent": {"Mg": 82, "Sn": 17}}, {"branches": 2, "range_cm-1": [263, 281], "kinetic_energy_percent": {"Mg": 90}}], "zero_point_energy_meV_per_atom": 26.0, "vibrational_free_energy_meV_per_atom": {"50 K": 25, "100 K": 21, "200 K": -2, "298 K": -35, "600 K": -182, "1000 K": -437}, "vibrational_entropy_J_per_K_mol_atoms": {"50 K": 4.4, "100 K": 13.9, "200 K": 28.2, "298 K": 37.5, "600 K": 54.5, "1000 K": 67.2}, "isochoric_heat_capacity_J_per_K_mol_atoms": {"50 K": 9.2, "100 K": 17.8, "200 K": 22.7, "298 K": 23.9, "600 K": 24.7, "1000 K": 24.8}, "isochoric_specific_heat_at_298_K_J_per_g_K": 0.239, "mean_on_site_force_constant_N_per_m": {"Mg": 76, "Ru": 139, "Sn": 108}, "rms_displacement_along_one_axis_at_298_K_Å": {"Mg": 0.101, "Ru": 0.07, "Sn": 0.084}, "rms_displacement_along_one_axis_at_0_K_Å": {"Mg": 0.059, "Ru": 0.035, "Sn": 0.037}, "rms_displacement_by_axis_at_298_K_Å": {"Mg": {"c": 0.087, "perpendicular to c": 0.107}, "Ru": {"c": 0.075, "perpendicular to c": 0.067}, "Sn": {"c": 0.087, "perpendicular to c": 0.082}}}, "ground_state": {"method": "r²SCAN", "program": "dft", "energy_above_hull_meV_per_atom": 0, "magnetic_order": "none"}, "notes_on_the_results": {"notes": ["The zone's boundary is listed only where a wave doubles the cell. The softest mode there has 86% of its kinetic energy on Sn and 14% on Ru, and moves the atoms mostly perpendicular to c. Sn moves furthest."]}, "run_times": {"this_property": ["r²SCAN single point (12 atoms, 8×8×8 k-mesh): 34 s on 4 vCPUs (AMD EPYC).", "r²SCAN single point, 27 runs: from 45 s (12 atoms, 8×8×8 k-mesh) to 2.4 min (24 atoms, 256 k-points) on 16 vCPUs (AMD EPYC), summing to 46 min.", "phonopy, phonon spectrum and thermal properties from given force constants (12 atoms): 1 s on 4 vCPUs (AMD EPYC).", "phonopy, phonon density of states from given force constants (12 atoms): 1 s on 4 vCPUs (AMD EPYC).", "phonopy, phonon dispersion from given force constants (12 atoms): 1 s on 4 vCPUs (AMD EPYC).", "Together these used 12 vCPU-hours."]}}